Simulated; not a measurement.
{"formula": "Au2S", "space_group": "Pn-3m", "property": "Seebeck coefficient against doping and temperature", "of": {"carriers": "holes"}, "method": {"name": "Boltzmann equation at a constant relaxation time, on r²SCAN's bands with spin–orbit coupling", "program": "The DFT code and BoltzTraP2 26.3.1"}, "notes": ["BoltzTraP2 interpolated the bands from 88 k-points that symmetry leaves distinct, and misses further points near the edges by about 1 meV.", "Each mass is that of one parabolic band with as many holes and the same conductivity or Seebeck coefficient.", "While one sign of carrier conducts, the coefficient depends on how the relaxation time changes with energy, and not on its length. The second set of values has scattering in proportion to the density of states, which in doped crystals missed measurements by more, nearly always falling short, and sometimes had the wrong sign.", "Doping only moves the Fermi level in the static crystal's bands, which is crude at 10²¹ per cm³. Phonon drag and polarons are left out, and whether the crystal can be so doped or so heated isn't calculated.", "The remaining notes are on the crystal's structure and ground state.", "The gap in r²SCAN is typically 20 to 30% too narrow, by our tests.", "With spin–orbit coupling a gap in r²SCAN is usually too narrow, so it needn't be nearer the real one than the gap without."], "caution": "Some of these results are doubtful; see the notes after them.", "values": {"net_doping_per_cm3": [1e+18, 1e+19, 1e+20, 1e+21], "seebeck_coefficient_microvolt_per_K": {"300 K": [415, 227, 95, 46], "600 K": [548, 353, 186, 95], "900 K": [644, 447, 264, 136]}, "seebeck_coefficient_with_scattering_by_density_of_states_microvolt_per_K": {"300 K": [336, 150, 20, -1], "600 K": [446, 251, 79, 4], "900 K": [523, 326, 140, 21]}, "conductivity_over_relaxation_time_1e18_per_ohm_m_s": {"300 K": [0.043, 0.4, 2.9, 14], "600 K": [0.028, 0.27, 2.3, 14], "900 K": [0.02, 0.2, 1.8, 13]}, "fermi_level_below_the_valence_band_top_eV": {"300 K": [-0.06, 0.01, 0.11, 0.29], "600 K": [-0.2, -0.07, 0.06, 0.27], "900 K": [-0.37, -0.19, 0.0, 0.24]}, "conductivity_mass_in_electron_masses": {"300 K": [0.66, 0.7, 0.98, 2.0], "600 K": [1.0, 1.0, 1.2, 2.1], "900 K": [1.4, 1.4, 1.6, 2.2]}, "seebeck_mass_in_electron_masses": {"300 K": [0.54, 0.56, 0.73, 1.5], "600 K": [0.76, 0.78, 0.91, 1.7], "900 K": [1.1, 1.1, 1.2, 1.8]}, "highest_power_factor_over_relaxation_time_1e10_W_per_m_K2_s": {"300 K": 2.9, "600 K": 12, "900 K": 23}, "doping_at_that_power_factor_per_cm3": {"300 K": 1e+21, "600 K": 1e+21, "900 K": 1e+21}, "seebeck_coefficient_at_that_power_factor_microvolt_per_K": {"300 K": 46, "600 K": 95, "900 K": 136}, "with_a_coefficient_of_at_least_100_microvolt_per_K": {"highest_power_factor_over_relaxation_time_1e10_W_per_m_K2_s": {"300 K": 2.6, "600 K": 11}, "doping_at_that_power_factor_per_cm3": {"300 K": 7e+19, "600 K": 8e+20}, "seebeck_coefficient_at_that_power_factor_microvolt_per_K": {"300 K": 110, "600 K": 100}}, "gap_of_these_bands_eV": 2.0}, "structure": {"origin_choice": 2, "cell": {"a": 5.279}, "sites": [["Au", "4b", 0, 0, 0], ["S", "2a", 0.25, 0.25, 0.25]], "relaxed_in": "r²SCAN", "starting_structure": "a measured one from the Crystallography Open Database"}, "ground_state": {"method": "r²SCAN", "program": "dft", "energy_above_hull_meV_per_atom": 0, "magnetic_order": "none"}, "notes_on_the_results": {"notes": ["The bands have a gap of 2.00 eV, against a gap of 2.43 eV without spin–orbit coupling.", "Within 0.3 eV of their top, the valence bands have maxima at Γ (one valley).", "The highest power factor is sought among the dopings of 10¹⁷ to 10²¹ per cm³ that give the coefficient the carriers' own sign, and leave the Fermi level within 0.5 eV of the gap. At 300, 600 and 900 K it is still rising at one of those limits. At 300 and 600 K its coefficient is under 100 μV/K in size, so the carriers' own conduction of heat would leave a poor thermoelectric.", "The remaining notes are on the crystal's structure and ground state.", "Its volume ends 16% larger than in the measured structure from which it began, which is beyond the usual error."], "on_the_method": {"known_error": "In our only tests with gaps over 1 eV in r²SCAN, on three oxides and TiCoSb, whose gaps reach 2.2 eV, it fell short of all 14 measured coefficients, typically by a third."}}, "run_times": {"this_property": ["r²SCAN+SOC single point with band energies, 3 runs (6 atoms, 54 k-points): from 14 s (bands at 11 k-points) to 18 s (bands at 19 k-points) on 4 vCPUs (AMD EPYC), summing to 48 s.", "r²SCAN+SOC single point with band energies (6 atoms, 54 k-points, bands at 60 k-points): 10 s on 16 vCPUs (AMD EPYC).", "BoltzTraP2, band interpolation and Boltzmann transport (6 atoms, 7 bands, 88 irreducible k-points): 8 s on 4 vCPUs (Intel Xeon).", "BoltzTraP2, band interpolation and search for valleys (6 atoms, 7 bands, 88 irreducible k-points): 9 s on 4 vCPUs (Intel Xeon).", "Together these used 7.0 vCPU-minutes."]}}